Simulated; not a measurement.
{"formula": "C22H34I6N2Pd2", "space_group": "P-1", "property": "orbital make-up of the electronic states", "method": {"name": "r²SCAN+rVV10, with Löwdin's projections of the states", "program": "our DFT code", "known_error": "In our tests on 61 crystals, our DFT code and VASP agreed within 0.05 eV on a centre and 1 point on a share nine times in ten, but another choice of orbitals often changes a share by 10 to 60% of itself, and typically moves a centre by 0.1 eV, or by 0.3 for an early metal's d and 0.7 for a metal's p."}, "notes": ["Our DFT code projects the states on free atoms' orbitals, made orthogonal by Löwdin's method, and our own script averages over energy, so counts and shares are approximate.", "A shell's centre is the mean energy of the middle 80% of its filled states, over all its element's atoms, and its marks are the means around their 10% and 90% points. Its count includes its share of the bonds, so a formally empty shell has one too.", "What a shell has below the lowest energy that is counted, as in the 2s bands of N, O and F, is left out, so its count can be short.", "Energies are from the valence-band top, and states are counted down to −12 eV. A shell may have gaps between its marks, so its centre is a mean and needn't be a level. Weight in a distant band can pull a mark far out, and the centre too.", "The shares of the highest filled and the lowest empty state are means over any states that are degenerate with them. Those within 0.3 eV can differ, since a flatter band nearby can outweigh that state.", "The rest of the states lies in shells that aren't named, such as most elements' outer s, or in no orbital, as between the atoms. Most metals' empty p shells aren't projected on, so their neighbours' counts and shares take in part of that weight.", "These states are calculated without spin–orbit coupling, which would split I 5p."], "caution": "The crystal's structure or ground state is in some doubt; see the notes after the results.", "structure": {"cell": {"a": 8.571, "b": 8.496, "c": 11.203, "alpha": 91.48, "beta": 109.32, "gamma": 87.47}, "sites": [["N", "2i", 0.1657, 0.3713, 0.218], ["H", "2i", -0.035, 0.2608, 0.0926], ["H", "2i", 0.0122, 0.3097, 0.717], ["H", "2i", 0.0615, 0.8276, 0.5093], ["H", "2i", 0.0782, 0.8279, 0.1259], ["H", "2i", 0.0802, 0.4195, 0.9543], ["H", "2i", 0.092, 0.9564, 0.7166], ["H", "2i", 0.0554, 0.2391, 0.3176], ["H", "2i", 0.1128, 0.9617, 0.3337], ["H", "2i", 0.1097, 0.0619, 0.9242], ["H", "2i", 0.1487, 0.1054, 0.5455], ["H", "2i", 0.1531, 0.1464, 0.1413], ["H", "2i", 0.1641, 0.3997, 0.5159], ["H", "2i", 0.2085, 0.2147, 0.7738], ["H", "2i", 0.2647, 0.3025, 1.0049], ["H", "2i", 0.2879, 0.5081, 0.129], ["H", "2i", 0.3423, 0.6252, 0.516], ["H", "2i", 0.4058, 0.6791, 0.319], ["Pd", "2i", 0.4463, 0.8697, 0.8516], ["C", "2i", 0.0152, 0.0602, 0.6724], ["C", "2i", 0.0229, 0.0755, 0.5394], ["C", "2i", 0.0543, 0.1772, 0.8878], ["C", "2i", 0.0773, 0.2007, 0.7602], ["C", "2i", 0.098, 0.2628, 0.1083], ["C", "2i", 0.1312, 0.3021, 0.9882], ["C", "2i", 0.1317, 0.3388, 0.3239], ["C", "2i", 0.1932, 0.4283, 0.4321], ["C", "2i", 0.2629, 0.4907, 0.2161], ["C", "2i", 0.2926, 0.5528, 0.4318], ["C", "2i", 0.3278, 0.5837, 0.3225], ["I", "2i", 0.3109, 0.5952, 0.7932], ["I", "2i", 0.4188, 0.8577, 0.0771], ["I", "2i", 0.5098, 0.0955, 0.3644]], "relaxed_in": "r²SCAN+rVV10", "starting_structure": "a measured one from the Crystallography Open Database"}, "values": {"filled_shells": {"N 2p": {"electrons_per_atom": 2.5, "centre_eV": -6.72, "lower_mark_eV": -9.3, "upper_mark_eV": -3.1}, "H 1s": {"electrons_per_atom": 0.7, "centre_eV": -5.68, "lower_mark_eV": -9.8, "upper_mark_eV": -2.8}, "Pd 4d": {"electrons_per_atom": 9.2, "centre_eV": -1.78, "lower_mark_eV": -3.9, "upper_mark_eV": -0.3}, "C 2p": {"electrons_per_atom": 2.8, "centre_eV": -5.35, "lower_mark_eV": -9.0, "upper_mark_eV": -2.6}, "I 5p": {"electrons_per_atom": 5.3, "centre_eV": -1.61, "lower_mark_eV": -3.9, "upper_mark_eV": -0.2}}, "shares_within_0.3_eV_of_the_valence_band_top_percent": {"I 5p": 68, "Pd 4d": 28, "C 2p": 2, "the rest": 1}, "shares_within_0.3_eV_of_the_conduction_band_bottom_percent": {"I 5p": 56, "Pd 4d": 35, "C 2p": 2, "the rest": 6}, "shares_of_the_highest_filled_state_percent": {"I 5p": 61, "Pd 4d": 35, "C 2p": 3, "the rest": 1}, "shares_of_the_lowest_empty_state_percent": {"I 5p": 52, "Pd 4d": 38, "C 2p": 2, "N 2p": 1, "the rest": 7}}, "ground_state": {"method": "r²SCAN+rVV10", "program": "our DFT code", "energy_above_hull_meV_per_atom": 103, "magnetic_order": "none"}, "notes_on_the_results": {"notes": ["The remaining notes are on the crystal's structure and ground state.", "Its volume ends 7% smaller than in the measured structure from which it began. The calculation leaves out thermal and zero-point expansion.", "In our tests on crystals of molecules, so narrow a gap in r²SCAN+rVV10 was typically 25 to 40% narrower than HSE06's."]}, "run_times": {"this_property": ["Our DFT code, r²SCAN+rVV10 single point with density of states (66 atoms, 3×3×3 k-mesh, 294-point k-mesh for the density of states): 5.9 min on 16 vCPUs (Intel Xeon)."]}}